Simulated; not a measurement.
{"series": "RhCl3* → RhCl2* + Cl* on MnP-type RhSi(011)", "what_changes": "the layer that covers the face", "about": "These values are gathered from the members' own records, and the series may have further members that aren't given here. A pair of members is compared in the methods that have both. The methods disagree on it if two put it in opposite orders, each by more than any stated margin, and it's otherwise too close to tell if one is within that margin. Signs are counted likewise. A percentage is null where the mean size is within the margin. Agreement between methods doesn't show that they're right.", "quantities": [{"quantity": "the top above the free molecule, in eV", "methods_and_checks": ["Plane-wave PAW DFT. rev-vdW-DF2 made the structures and vibrations, from starts that learned potentials proposed, and r²SCAN+rVV10, optB88-vdW and RPBE are single points on those structures. optB88-vdW is close kin to rev-vdW-DF2, so their agreement shows little. RPBE has no dispersion, so it binds large fragments too weakly, to the slab and to each other. A star marks what is adsorbed. Energies are electronic, with no zero-point energy unless they say so. PET-MAD ran with D3 dispersion. A covered cell keeps its whole layer, and no barrier to getting through that is counted. Against 15 barriers of small molecules on Ru, Rh, Ir and NiAl, derived from measurements (three are those of functionals that match molecular beams, one of them RPBE), the mean absolute error was 0.41 eV (46% of the mean size) in rev-vdW-DF2, 0.50 (55%) in r²SCAN+rVV10, 0.35 (39%) in optB88-vdW and 0.16 (18%) in RPBE. On average rev-vdW-DF2 put the 7 from the gas 0.56 eV (77%) too low, the 5 splittings on the surface 0.29 eV (31%) too low and the 3 recombinations 0.28 eV (22%) too high. In rev-vdW-DF2, 29 differences between them of over 0.2 eV (0.87 on average) were 58% off, and 86% had the right sign. So rev-vdW-DF2 missed our pass mark (0.2 eV and 25%, with differences under 50% off and 85% right in sign). RPBE met it. Trends between faces are barely tested. No measured case had a halogen, a precursor or a large ligand, or was on Mo or a silicide. That check is of clean faces. Among spectators only two values were checked, water's binding among O on Ru and CO's barrier to burning among O on Rh (with 0.44 of a layer, against the measured 0.5), and the mean absolute error was 0.18 eV (20% of the mean size) in rev-vdW-DF2, 0.33 (37%) in r²SCAN+rVV10, 0.18 (21%) in optB88-vdW and 0.27 (30%) in RPBE. These are too few for a pass."], "members": [{"member": "none", "rev-vdW-DF2": -4.41, "r²SCAN+rVV10": -4.51, "optB88-vdW": -4.44, "RPBE": -2.88}, {"member": "N(CH3)2*, 6 in the cell, or 3.8 a nm²", "note": "Its own record lists doubts. ", "rev-vdW-DF2": -4.15, "r²SCAN+rVV10": -4.36, "optB88-vdW": -4.32, "RPBE": -1.99}, {"member": "CH3*, 12 in the cell, or 7.6 a nm²", "note": "Its own record lists doubts. ", "rev-vdW-DF2": -2.22, "r²SCAN+rVV10": -2.26, "optB88-vdW": -2.13, "RPBE": 0.27}, {"member": "Cl*, 12 in the cell, or 7.6 a nm²", "note": "Its own record lists doubts. ", "rev-vdW-DF2": -2.51, "r²SCAN+rVV10": -2.56, "optB88-vdW": -2.37, "RPBE": 0.48}, {"member": "I*, 13 in the cell, or 8.2 a nm²", "note": "Its own record lists doubts.", "rev-vdW-DF2": -2.12, "r²SCAN+rVV10": -1.82, "optB88-vdW": -2.01, "RPBE": 0.35}, {"member": "Si*, 20 in the cell, or 12.6 a nm²", "note": "On the lowest proposed path DFT couldn't converge this step's saddle, so the barrier is only an estimate, which may be too high or too low. Its own record lists doubts. ", "rev-vdW-DF2": -5.66, "r²SCAN+rVV10": -5.92, "optB88-vdW": -5.59, "RPBE": -4.02}, {"member": "H*, 24 in the cell, or 15.2 a nm²", "note": "Its own record lists doubts.", "rev-vdW-DF2": -2.91, "r²SCAN+rVV10": -3.0, "optB88-vdW": -2.78, "RPBE": -1.41}, {"member": "Rh*, 32 in the cell, or 20.2 a nm²", "note": "The saddle's mode hardly changes the reacting Rh–Cl distance, so it's mainly another motion, such as a turn, a slide or an approach to the slab. Its own record lists doubts.", "rev-vdW-DF2": -6.02, "r²SCAN+rVV10": -6.56, "optB88-vdW": -5.92, "RPBE": -3.99}], "agreement": {"margin": 0.05, "all methods but RPBE": {"on_each_member's_sign": {"agree": 8, "disagree": 0}, "on_each_pair's_order": {"agree": 28, "disagree": 0}}, "all methods": {"on_each_member's_sign": {"agree": 5, "disagree": 3}, "on_each_pair's_order": {"agree": 25, "disagree": 2, "too_close_to_tell": 1}}, "r²SCAN+rVV10 against rev-vdW-DF2": {"on_each_member's_sign": {"agree": 8, "disagree": 0}, "on_each_pair's_order": {"agree": 28, "disagree": 0}, "mean_difference": -0.124, "mean_absolute_difference_as_percent_of_the_mean_size": 5.3, "mean_absolute_difference_in_changes_between_members_as_percent_of_their_mean_size": 14.5}, "optB88-vdW against rev-vdW-DF2": {"on_each_member's_sign": {"agree": 8, "disagree": 0}, "on_each_pair's_order": {"agree": 28, "disagree": 0}, "mean_difference": 0.055, "mean_absolute_difference_as_percent_of_the_mean_size": 2.8, "mean_absolute_difference_in_changes_between_members_as_percent_of_their_mean_size": 6.0}, "RPBE against rev-vdW-DF2": {"on_each_member's_sign": {"agree": 5, "disagree": 3}, "on_each_pair's_order": {"agree": 25, "disagree": 2, "too_close_to_tell": 1}, "mean_difference": 2.1, "mean_absolute_difference_as_percent_of_the_mean_size": 56.0, "mean_absolute_difference_in_changes_between_members_as_percent_of_their_mean_size": 34.7}}}]}